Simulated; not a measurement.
{"series": "Guests making the same hops into vacancies of amorphous Ta₅₀C₂₅N₂₅, in which only the guest changes", "guest": "V", "host": "amorphous Ta₅₀C₂₅N₂₅", "what": "One V atom on a site of Ta, hopping into a vacancy of that site's element beside it. A real glass needn't diffuse by vacancies, which can close up, above all when it's warm.", "method": "Plane-wave PAW DFT in our DFT code, in neutral cells at the host's own lattice, with a Gaussian smearing of 0.1 eV and no vibrational terms. r²SCAN relaxed the atoms to about 0.025 eV/Å, and ran climbing-image elastic bands to 0.06, at the one k-point (¼, ¼, ¼) and without the program's default test that a top has only one unstable direction. Its energies are single points with a search for lower electronic states, on a shifted 2×2×2 mesh, with a smooth cutoff centred on 510 eV, and are extrapolated to no smearing. PBEsol and RPBE have the same structures, scaled to the host's volume in that functional, with no relaxation or search of their own, so a very low barrier can come out negative. They start from r²SCAN's state, or for a foreign guest from V to Ni afresh, with a moment on it.", "search": "The learned potential PET-MAD-S 1.6 tried 24 random vacancies, each with up to three of its nearest like atoms. 22 stayed open at both ends of a hop with a barrier, and each took its easiest such hop. r²SCAN ran 12 of them for the host's own atom, and these are among those that it confirmed. So they aren't a fair sample of all its sites, and probably favour that atom over a guest. A guest starts from that atom's band. The potential also relaxed three bowed paths for it, and r²SCAN ran the lowest that went another way, if that was about as low. Other neighbours' hops, and the vacancy's way back round the guest, weren't tried.", "definitions": "The substitution energy is that of exchanging a host atom for the guest, with both elements as reservoirs. It and the binding count from any lower state to which the host relaxed once its atom was put back (host_settled_by_eV). A vacancy's formation energy is against its own element too. The binding is positive where the guest makes the vacancy cheaper to form. The barrier is the path's top over its start. The activation over the host's own atom is the guest's barrier, less that atom's on the same hop and less the binding. An element's reference is its crystal, relaxed in each functional: body-centred cubic V; body-centred cubic Ta. A rate is (kT/h) exp(−barrier/kT), with that prefactor assumed, for a guest that is already at the start. It ignores the hop back, and so is no rate of diffusion. Neighbours lie within 0.45 Å of the sum of the two covalent radii. Charges and volumes are Bader's, and are null where the program warned of unstable basins at or beside the guest, and for Be, whose charges proved erratic. Moments are Hirshfeld's, and in a host that is otherwise no magnet a small one on the cell alone may be an artefact. atoms_near lists those within 3.6 Å of the guest, by their x, y and z from it in Å. band is at the one k-point, and gives each image's distance of the guest from its start in Å, and its energy in eV. Of the other bands, an unfinished one was usually stopped as too high, so its top is no saddle, and one to no well ends under 0.05 eV below its top. band's_warnings are the program's own codes. estimated_change_at_a_relaxed_volume_eV comes from the pressures and the bulk modulus, and isn't included in any value.", "lab_check": "This sort of host hasn't been checked. In metallic glasses, changes between guests in the main method's mean activation over the host's own atom missed those in measured activation energies of diffusion by 105% of their size.", "known_errors": "Sites differ, and one guest's barriers in one host scatter by a median 60% of their mean. A missed path leaves a barrier too high. Twice as many bowed paths from another seed moved 48 barriers by a mean of 0.000 eV (0.0% of their mean size). Going from the one k-point to the mesh moved 1309 barriers of voids and vacancies by a mean of 0.05 eV (5% of their mean size), and a 3×3×3 mesh then moved 16 voids' barriers by a mean of 0.02 eV (1% of their mean size). VASP's r²SCAN, on the same structures, differed from 23 barriers by a mean of 0.005 eV (0.5% of their mean size). The test of a top's order left 13 voids' barriers unchanged, 12 of them in metallic glasses. Three more, in trial cells of nitrides, gave no comparison, as the repeat found a lower start. No larger cell was tried.", "the_host": {"cells": "3 periodic cells with no surface, chosen from four or five for a low energy and no strong Bragg peak, though so small a cell can be partly ordered or demixed. Learned potentials quenched them from the melt (NEP89, under 1 GPa, at about 800 K/ps; PET-MAD-S 1.6 at about 400 K/ps), with springs to keep hot anions from pairing. The learned PET-MAD-S 1.6 annealed each briefly and kept whichever of 370 or more local disturbances, swaps of unlike atoms among them, lowered it, and r²SCAN relaxed it to about zero stress. Such a glass can still settle further, and a deposited film can be more porous, less pure or crystalline.", "atoms_in_a_cell": {"C": 28, "N": 28, "Ta": 56}, "in_r²SCAN_without_spin": {"density_g_cm3": 13.26, "one_cell's_rough_bulk_modulus_GPa": 240, "states_at_the_Fermi_level_per_eV_and_atom": 0.29, "mean_Bader_charges_e": {"C": -1.75, "N": -1.7, "Ta": 1.73}}}, "over_the_hops": {"on_Ta_sites": {"substitution_energy_eV": {"count": 4, "mean": {"r²SCAN": 0.08, "PBEsol": 0.15, "RPBE": 0.11}, "r²SCAN's_range": [0.49], "r²SCAN's_standard_error": 0.2, "methods'_agreement_beyond_0.05_eV": {"on_each_member's_sign": {"agree": 4, "disagree": 0}, "on_each_pair's_order": {"agree": 5, "disagree": 0, "too_close_to_tell": 1}}}, "binding_to_the_vacancy_eV": {"count": 4, "mean": {"r²SCAN": -0.25, "PBEsol": -0.29, "RPBE": -0.23}, "r²SCAN's_range": [-0.36, -0.11], "r²SCAN's_standard_error": 0.05, "methods'_agreement_beyond_0.05_eV": {"on_each_member's_sign": {"agree": 4, "disagree": 0}, "on_each_pair's_order": {"agree": 4, "disagree": 1, "too_close_to_tell": 1}}}, "barrier_eV": {"count": 4, "mean": {"r²SCAN": 0.74, "PBEsol": 1.06, "RPBE": 0.85}, "r²SCAN's_range": [0.5, 0.99], "r²SCAN's_standard_error": 0.1, "methods'_agreement_beyond_0.05_eV": {"on_each_member's_sign": {"agree": 4, "disagree": 0}, "on_each_pair's_order": {"agree": 5, "disagree": 0, "too_close_to_tell": 1}}}, "activation_over_the_host's_own_atom_eV": {"count": 4, "mean": {"r²SCAN": -0.36, "PBEsol": 0.03, "RPBE": -0.17}, "r²SCAN's_range": [-0.92, 0.04], "r²SCAN's_standard_error": 0.21, "methods'_agreement_beyond_0.05_eV": {"on_each_member's_sign": {"agree": 1, "disagree": 2, "too_close_to_tell": 1}, "on_each_pair's_order": {"agree": 6, "disagree": 0}}}}}, "hops": [{"hop": 1, "cell": 1, "between_sites_of": "Ta", "barrier_eV": {"r²SCAN": 0.99, "PBEsol": 1.5, "RPBE": 1.2}, "end_over_start_eV": {"r²SCAN": -0.57, "PBEsol": -0.34, "RPBE": -0.22}, "substitution_energy_eV": {"PBEsol": -0.33, "RPBE": -0.33}, "binding_to_the_vacancy_eV": {"r²SCAN": -0.36, "PBEsol": -0.39, "RPBE": -0.33}, "activation_over_the_host's_own_atom_eV": {"r²SCAN": -0.18, "PBEsol": 0.32, "RPBE": -0.01}, "barrier_of_the_host's_own_atom_eV": {"r²SCAN": 1.54, "PBEsol": 1.58, "RPBE": 1.54}, "vacancy's_formation_energy_with_no_guest_eV": {"r²SCAN": 2.7, "PBEsol": 3.16, "RPBE": 2.43}, "log10_of_the_hop's_rate_per_s": {"100 °C": {"r²SCAN": -0.5, "PBEsol": -7.4, "RPBE": -3.3, "spread": 6.9}, "400 °C": {"r²SCAN": 5.7, "PBEsol": 1.9, "RPBE": 4.2, "spread": 3.8}}, "in_r²SCAN": {"with_no_vacancy": {"distance_from_the_site_Å": 0.1, "neighbours": {"C": {"count": 3, "shortest_Å": 1.98, "mean_Å": 2.07}, "Ta": {"count": 11, "shortest_Å": 2.72, "mean_Å": 3.06}}, "charge_e": 0.93, "volume_Å³": 11.1, "moment_μB": 0.0}, "at_the_start": {"neighbours": {"C": {"count": 3, "shortest_Å": 1.98, "mean_Å": 2.08}, "Ta": {"count": 10, "shortest_Å": 2.7, "mean_Å": 3.11}}, "charge_e": 1.02, "volume_Å³": 11.7, "moment_μB": 0.5, "cell's_moment_μB": 0.6, "moment's_size_in_each_method_μB": {"r²SCAN": 0.5, "PBEsol": 0.0, "RPBE": 0.0}, "atoms_near": "C 0.35 -1.10 -1.61; C 0.85 1.79 0.53; C -1.88 -1.06 0.51; Ta -2.52 0.78 -0.59; Ta -1.62 0.05 2.38; Ta 0.82 -2.73 -0.48; Ta -0.06 0.56 -2.87; Ta 1.61 0.85 2.41; Ta -0.05 2.87 -1.16; Ta -1.81 -2.09 -1.52; Ta -0.76 2.73 1.63; N -1.73 2.00 -2.13; C -2.69 1.68 1.43; Ta 1.68 -2.10 2.25; Ta -1.38 -2.82 1.74"}, "at_the_top": {"neighbours": {"C": {"count": 2, "shortest_Å": 2.01, "mean_Å": 2.01}, "Ta": {"count": 8, "shortest_Å": 2.8, "mean_Å": 3.24}}, "charge_e": 1.0, "volume_Å³": 14.7, "moment_μB": 2.0, "cell's_moment_μB": 2.2, "moment's_size_in_each_method_μB": {"r²SCAN": 2.0, "PBEsol": 1.5, "RPBE": 1.7}, "atoms_near": "C -0.63 -1.14 -1.53; C -0.08 1.94 0.54; Ta -0.03 -2.77 -0.40; Ta 0.80 0.79 2.59; Ta -0.77 0.48 -2.92; C -2.86 -1.23 0.61; Ta 0.83 -2.13 2.31; C 0.55 1.92 -2.59; N -2.37 1.55 -1.81; Ta -2.39 -0.05 2.39; N 2.94 -0.41 -1.81; Ta -0.92 3.07 -1.38; N 1.81 -2.96 0.50; Ta -3.46 0.59 -0.44; Ta -1.53 2.71 1.69"}, "moving_most_across_the_top": "the guest", "at_the_end": {"neighbours": {"C": {"count": 2, "shortest_Å": 2.07, "mean_Å": 2.1}, "N": {"count": 2, "shortest_Å": 2.06, "mean_Å": 2.11}, "Ta": {"count": 8, "shortest_Å": 3.0, "mean_Å": 3.25}}, "charge_e": 1.46, "volume_Å³": 11.1, "moment_μB": 1.6, "cell's_moment_μB": 1.9, "moment's_size_in_each_method_μB": {"r²SCAN": 1.6, "PBEsol": 1.1, "RPBE": 1.4}}, "jump_Å": 2.61, "neighbours_left_behind": 9, "other_atoms_that_moved_over_1_Å": [], "band": [[0.0, 0.0], [0.2, 0.11], [0.2, 0.22], [0.8, 1.0], [1.5, 0.44], [1.9, -0.24], [2.3, -0.43], [2.6, -0.56]], "moved_with_spin": true, "rise_in_the_cell's_pressure_from_start_to_top_GPa": 1.04, "estimated_change_at_a_relaxed_volume_eV": {"barrier": 0.02}}}, {"hop": 2, "cell": 2, "between_sites_of": "Ta", "barrier_eV": {"r²SCAN": 0.5, "PBEsol": 0.75, "RPBE": 0.51}, "end_over_start_eV": {"r²SCAN": -0.17, "PBEsol": -0.49, "RPBE": -0.34}, "substitution_energy_eV": {"r²SCAN": 0.35, "PBEsol": 0.51, "RPBE": 0.42}, "binding_to_the_vacancy_eV": {"r²SCAN": -0.23, "PBEsol": -0.43, "RPBE": -0.23}, "activation_over_the_host's_own_atom_eV": {"PBEsol": 0.07, "RPBE": -0.16}, "barrier_of_the_host's_own_atom_eV": {"r²SCAN": 1.11, "PBEsol": 1.12, "RPBE": 0.91}, "vacancy's_formation_energy_with_no_guest_eV": {"r²SCAN": 2.4, "PBEsol": 2.93, "RPBE": 2.15}, "log10_of_the_hop's_rate_per_s": {"100 °C": {"r²SCAN": 6.2, "PBEsol": 2.8, "RPBE": 6.0, "spread": 3.4}, "400 °C": {"r²SCAN": 9.4, "PBEsol": 7.5, "RPBE": 9.3, "spread": 1.9}}, "in_r²SCAN": {"with_no_vacancy": {"distance_from_the_site_Å": 0.1, "neighbours": {"C": {"count": 4, "shortest_Å": 2.23, "mean_Å": 2.36}, "N": {"count": 2, "shortest_Å": 2.07, "mean_Å": 2.14}, "Ta": {"count": 10, "shortest_Å": 2.7, "mean_Å": 3.15}}, "charge_e": 1.34, "volume_Å³": 9.6, "moment_μB": 1.1, "cell's_moment_μB": 1.1, "moment's_size_in_each_method_μB": {"r²SCAN": 1.1, "PBEsol": 0.0, "RPBE": 0.5}}, "at_the_start": {"neighbours": {"C": {"count": 4, "shortest_Å": 2.07, "mean_Å": 2.28}, "N": {"count": 1, "shortest_Å": 2.19, "mean_Å": 2.19}, "Ta": {"count": 7, "shortest_Å": 2.86, "mean_Å": 3.17}}, "charge_e": 1.47, "volume_Å³": 10.8, "moment_μB": 1.4, "cell's_moment_μB": 1.3, "moment's_size_in_each_method_μB": {"r²SCAN": 1.4, "PBEsol": 0.8, "RPBE": 1.1}, "atoms_near": "C 0.10 1.46 -1.47; C 0.42 1.41 1.60; N -1.93 -0.64 -0.81; C 0.98 -1.22 -1.55; C 0.30 -2.55 0.78; N -2.00 -0.81 1.83; Ta -0.83 -2.54 -1.00; Ta -0.32 -0.23 -2.94; Ta -0.09 3.04 0.15; Ta -1.81 1.19 2.24; Ta -2.73 1.35 -0.99; C 1.02 2.55 -1.75; Ta 1.44 0.34 3.08; Ta 2.14 -2.77 -0.68"}, "at_the_top": {"neighbours": {"C": {"count": 5, "shortest_Å": 2.19, "mean_Å": 2.41}, "Ta": {"count": 6, "shortest_Å": 2.99, "mean_Å": 3.13}}, "charge_e": 1.38, "volume_Å³": 12.5, "moment_μB": 2.0, "cell's_moment_μB": 1.7, "moment's_size_in_each_method_μB": {"r²SCAN": 2.0, "PBEsol": 1.5, "RPBE": 1.8}, "atoms_near": "C 0.02 -1.09 -1.90; C -0.49 1.71 1.42; C -0.68 -2.19 0.56; C -0.68 1.80 -1.72; C 2.21 -1.38 0.51; Ta 0.76 -2.07 2.01; Ta 1.18 -2.58 -0.95; Ta 0.49 0.63 2.91; Ta -1.81 -2.13 -1.21; N -3.10 -0.34 -1.07; Ta -1.22 0.16 -3.12; Ta -1.06 3.21 -0.01; N -3.01 -0.50 1.60; C 2.67 0.67 -2.09; C 0.22 2.97 -1.83"}, "moving_most_across_the_top": "the guest", "at_the_end": {"neighbours": {"C": {"count": 4, "shortest_Å": 1.95, "mean_Å": 2.16}, "Ta": {"count": 7, "shortest_Å": 2.96, "mean_Å": 3.26}}, "charge_e": 1.49, "volume_Å³": 11.4, "moment_μB": 0.8, "cell's_moment_μB": 0.7, "moment's_size_in_each_method_μB": {"r²SCAN": 0.8, "PBEsol": 0.0, "RPBE": 0.0}}, "jump_Å": 1.98, "neighbours_left_behind": 6, "other_atoms_that_moved_over_1_Å": [], "band": [[0.0, 0.0], [0.2, 0.16], [1.1], [1.5, 0.25], [1.8, -0.11], [2.0, -0.26], [2.0, -0.35]], "moved_with_spin": true, "rise_in_the_cell's_pressure_from_start_to_top_GPa": 0.37, "estimated_change_at_a_relaxed_volume_eV": {"barrier": 0.01}}}, {"hop": 3, "cell": 2, "between_sites_of": "Ta", "barrier_eV": {"r²SCAN": 0.75, "PBEsol": 1.18, "RPBE": 1.0}, "end_over_start_eV": {"r²SCAN": 0.07, "PBEsol": -0.02, "RPBE": 0.09}, "substitution_energy_eV": {"r²SCAN": -0.14, "PBEsol": -0.13, "RPBE": -0.13}, "binding_to_the_vacancy_eV": {"r²SCAN": -0.28, "PBEsol": -0.25, "RPBE": -0.27}, "activation_over_the_host's_own_atom_eV": {"r²SCAN": 0.04, "PBEsol": 0.6, "RPBE": 0.32}, "barrier_of_the_host's_own_atom_eV": {"r²SCAN": 0.99, "PBEsol": 0.83, "RPBE": 0.94}, "vacancy's_formation_energy_with_no_guest_eV": {"r²SCAN": 2.45, "PBEsol": 3.0, "RPBE": 2.22}, "log10_of_the_hop's_rate_per_s": {"100 °C": {"r²SCAN": 2.7, "PBEsol": -3.0, "RPBE": -0.6, "spread": 5.7}, "400 °C": {"r²SCAN": 7.5, "PBEsol": 4.3, "RPBE": 5.7, "spread": 3.2}}, "in_r²SCAN": {"with_no_vacancy": {"distance_from_the_site_Å": 0.1, "neighbours": {"C": {"count": 3, "shortest_Å": 1.94, "mean_Å": 2.14}, "N": {"count": 1, "shortest_Å": 2.02, "mean_Å": 2.02}, "Ta": {"count": 11, "shortest_Å": 2.63, "mean_Å": 3.11}}, "charge_e": 1.14, "volume_Å³": 10.6, "moment_μB": 0.3, "cell's_moment_μB": 0.3, "moment's_size_in_each_method_μB": {"r²SCAN": 0.3, "PBEsol": 0.0, "RPBE": 0.0}}, "at_the_start": {"neighbours": {"C": {"count": 3, "shortest_Å": 1.97, "mean_Å": 2.09}, "N": {"count": 1, "shortest_Å": 2.01, "mean_Å": 2.01}, "Ta": {"count": 10, "shortest_Å": 2.84, "mean_Å": 3.21}}, "charge_e": 1.33, "volume_Å³": 11.2, "moment_μB": 0.0, "atoms_near": "C -1.24 -0.42 -1.47; C -1.36 0.40 1.41; N 1.24 0.45 1.52; C 1.64 0.47 -1.56; Ta -2.77 -0.62 0.02; Ta 2.57 1.48 0.11; Ta -0.13 -0.65 2.97; Ta 0.55 -0.76 -2.95; Ta 2.70 -1.38 -0.88; Ta 2.44 -1.16 1.88; Ta -1.08 -2.71 -1.63; C 1.14 -2.64 -1.72; Ta 0.81 2.35 -2.35; C -2.77 0.59 1.91; Ta -1.96 2.02 -1.97; Ta 0.75 -3.36 0.40; N 0.95 -2.50 2.39"}, "at_the_top": {"neighbours": {"C": {"count": 3, "shortest_Å": 2.06, "mean_Å": 2.32}, "N": {"count": 1, "shortest_Å": 2.1, "mean_Å": 2.1}, "Ta": {"count": 8, "shortest_Å": 2.89, "mean_Å": 3.22}}, "charge_e": 1.36, "volume_Å³": 11.0, "moment_μB": 1.9, "cell's_moment_μB": 2.2, "moment's_size_in_each_method_μB": {"r²SCAN": 1.9, "PBEsol": 1.3, "RPBE": 1.6}, "atoms_near": "C -1.24 -0.99 1.31; N 1.44 -1.04 1.12; C -0.77 1.95 -0.87; C -1.01 -1.74 -1.68; Ta 2.88 0.02 -0.22; Ta -1.68 0.55 -2.29; C 2.00 -0.87 -1.95; C 2.11 1.56 1.32; Ta 1.10 0.99 -2.72; Ta -2.39 -2.01 -0.18; Ta -1.31 0.52 2.84; C -2.64 -0.76 1.78; N -0.82 2.38 2.19; N -3.24 -0.10 -0.84; Ta 0.06 -2.09 2.65; Ta 2.19 0.10 2.76"}, "moving_most_across_the_top": "the guest", "at_the_end": {"neighbours": {"C": {"count": 3, "shortest_Å": 2.15, "mean_Å": 2.16}, "N": {"count": 2, "shortest_Å": 2.14, "mean_Å": 2.18}, "Ta": {"count": 10, "shortest_Å": 2.72, "mean_Å": 3.2}}, "charge_e": 1.39, "volume_Å³": 10.0, "moment_μB": 0.8, "cell's_moment_μB": 0.6, "moment's_size_in_each_method_μB": {"r²SCAN": 0.8, "PBEsol": 0.0, "RPBE": 0.0}}, "jump_Å": 2.39, "neighbours_left_behind": 8, "other_atoms_that_moved_over_1_Å": [], "band": [[0.0, 0.0], [0.4, 0.13], [0.7, 0.3], [1.1, 0.57], [1.5, 0.78], [2.0, 0.58], [2.4, 0.19]], "moved_with_spin": true, "rise_in_the_cell's_pressure_from_start_to_top_GPa": 0.09, "estimated_change_at_a_relaxed_volume_eV": {"barrier": 0.01}}}, {"hop": 4, "cell": 3, "between_sites_of": "Ta", "barrier_eV": {"r²SCAN": 0.72, "PBEsol": 0.82, "RPBE": 0.69}, "end_over_start_eV": {"r²SCAN": -0.81, "PBEsol": -0.87, "RPBE": -0.74}, "substitution_energy_eV": {"r²SCAN": 0.49, "PBEsol": 0.56, "RPBE": 0.47}, "binding_to_the_vacancy_eV": {"r²SCAN": -0.11, "PBEsol": -0.11, "RPBE": -0.07}, "activation_over_the_host's_own_atom_eV": {"r²SCAN": -0.92, "PBEsol": -0.85, "RPBE": -0.85}, "barrier_of_the_host's_own_atom_eV": {"r²SCAN": 1.76, "PBEsol": 1.78, "RPBE": 1.61}, "vacancy's_formation_energy_with_no_guest_eV": {"PBEsol": 3.62, "RPBE": 2.88}, "log10_of_the_hop's_rate_per_s": {"100 °C": {"r²SCAN": 3.1, "PBEsol": 1.8, "RPBE": 3.6, "spread": 1.8}, "400 °C": {"r²SCAN": 7.7, "PBEsol": 7.0, "RPBE": 8.0, "spread": 1.0}}, "in_r²SCAN": {"with_no_vacancy": {"distance_from_the_site_Å": 0.3, "neighbours": {"N": {"count": 5, "shortest_Å": 1.99, "mean_Å": 2.09}, "Ta": {"count": 8, "shortest_Å": 2.73, "mean_Å": 3.07}}, "charge_e": 1.48, "volume_Å³": 9.4, "moment_μB": 0.9, "cell's_moment_μB": 0.8, "moment's_size_in_each_method_μB": {"r²SCAN": 0.9, "PBEsol": 0.0, "RPBE": 0.0}}, "at_the_start": {"neighbours": {"C": {"count": 1, "shortest_Å": 1.91, "mean_Å": 1.91}, "N": {"count": 3, "shortest_Å": 1.87, "mean_Å": 1.96}, "Ta": {"count": 8, "shortest_Å": 2.69, "mean_Å": 3.34}}, "charge_e": 1.73, "volume_Å³": 8.9, "moment_μB": 0.0, "atoms_near": "N 1.61 -0.54 0.80; N -0.96 -1.63 0.14; C -1.10 1.01 1.19; N -0.22 1.30 -1.64; Ta -0.36 2.67 0.04; N 1.34 -1.60 -1.84; Ta 3.09 -0.48 -0.63; Ta -0.45 -2.75 -1.60; Ta -2.95 -1.37 -0.25; N -1.99 -1.24 -2.26; Ta 1.78 -2.51 1.61; Ta 1.68 2.12 -2.26"}, "at_the_top": {"neighbours": {"C": {"count": 1, "shortest_Å": 1.92, "mean_Å": 1.92}, "N": {"count": 2, "shortest_Å": 1.87, "mean_Å": 1.88}, "Ta": {"count": 8, "shortest_Å": 2.75, "mean_Å": 3.3}}, "charge_e": 1.55, "volume_Å³": 11.0, "moment_μB": 1.2, "cell's_moment_μB": 1.2, "moment's_size_in_each_method_μB": {"r²SCAN": 1.2, "PBEsol": 0.5, "RPBE": 1.0}, "atoms_near": "N 1.77 -0.54 0.21; N -0.95 -1.56 -0.47; C -1.43 1.13 0.59; Ta -0.41 2.63 -0.67; N -0.38 1.61 -2.47; Ta -2.89 -1.11 -0.87; Ta 1.80 -2.46 1.01; N 1.38 -1.53 -2.50; C 1.53 -1.17 2.72; Ta 2.87 0.28 1.72; Ta 3.07 -0.41 -1.37; Ta -1.24 -3.09 0.85; Ta -0.44 -2.62 -2.22; N -1.69 -1.88 2.48"}, "moving_most_across_the_top": "the guest", "at_the_end": {"neighbours": {"C": {"count": 2, "shortest_Å": 2.03, "mean_Å": 2.18}, "N": {"count": 3, "shortest_Å": 1.99, "mean_Å": 2.11}, "Ta": {"count": 9, "shortest_Å": 2.88, "mean_Å": 3.14}}, "charge_e": 1.5, "volume_Å³": 9.5, "moment_μB": 1.1, "cell's_moment_μB": 1.5, "moment's_size_in_each_method_μB": {"r²SCAN": 1.1, "PBEsol": 0.0, "RPBE": 0.4}}, "jump_Å": 1.92, "neighbours_left_behind": 5, "other_atoms_that_moved_over_1_Å": [], "band": [[0.0, 0.0], [0.2, 0.2], [0.7, 0.67], [1.2, 0.21], [1.8, -0.71], [1.9, -0.85], [1.9, -0.9]], "moved_with_spin": true, "rise_in_the_cell's_pressure_from_start_to_top_GPa": 0.66, "estimated_change_at_a_relaxed_volume_eV": {"barrier": 0.01}}}], "run_times": ["r²SCAN relaxations and elastic bands in our DFT code, for a hop into a vacancy, 4 runs (111 atoms): 32 to 45 s each on one H200.", "searches for lower electronic states, and single points in r²SCAN, PBEsol and RPBE, in our DFT code, 6 runs (111 to 112 atoms): 37 to 116 s each on one H200.", "a search for paths on the learned potential PET-MAD-S 1.6, 4 runs (111 atoms): 639 to 755 s each on 4 vCPUs (AMD EPYC).", "r²SCAN relaxations and elastic bands in our DFT code, for a hop into a vacancy, 4 runs (111 atoms): 82 to 137 s each on one H100.", "searches for lower electronic states, and single points in r²SCAN, PBEsol and RPBE, in our DFT code, 9 runs (111 to 112 atoms): 36 to 114 s each on one H100.", "r²SCAN relaxations in our DFT code, of a guest on the host's site, 4 runs (112 atoms): 485 to 909 s each on 8 vCPUs (AMD EPYC, AMD EPYC 9755).", "r²SCAN relaxation of an element's crystal in our DFT code, 2 runs (1 atoms): 10 to 11 s each on 8 vCPUs (AMD EPYC).", "PBEsol relaxation of an element's crystal in our DFT code, 2 runs (1 atoms): 8 s each on 8 vCPUs (AMD EPYC).", "RPBE relaxation of an element's crystal in our DFT code, 2 runs (1 atoms): 8 to 9 s each on 8 vCPUs (AMD EPYC)."]}